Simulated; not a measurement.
{"formula": "Fe6Pd5Pt", "space_group": "Immm", "property": "Bader charges", "method": {"name": "r²SCAN, with Bader's analysis of the density", "program": "our DFT code", "known_error": "In our tests on over 100 crystals, our DFT code's and VASP's mean charges of an element differed by 0.01 e in the median, and by about 0.3 e at most, in perchlorates, where our DFT code's match a calculation with all the electrons."}, "notes": ["Sites are numbered by element in the order of the structure's list, and are given only where an element's atoms differ by 0.05 e or more.", "A Bader charge is not an oxidation state: in a salt it's usually smaller, and in an alloy it also counts how the atoms share the space.", "Our own script averages the atoms' charges, and gives any maximum of the density on a bond between two like atoms of a non-metal or metalloid to those atoms.", "Electrons between the atoms, as in an electride, count as an atom's unless the density has a maximum there.", "The values leave out spin–orbit coupling.", "The remaining notes are on the crystal's structure and ground state.", "r²SCAN puts the magnetic metals Cr, Fe and Co too low in energy beside many of their compounds, so one that has been made can seem unstable, most of all where that element is among its competing phases.", "r²SCAN can give a metal moments that are too large, or that the real one lacks, and can choose the wrong order."], "values": {"mean_charges_e": {"Fe": 0.61, "Pd": -0.55, "Pt": -0.95}, "charges_of_unlike_sites_e": {"Pd1": -0.56, "Pd2": -0.57, "Pd3": -0.51}, "mean_basin_volumes_Å3": {"Fe": 10.9, "Pd": 16.1, "Pt": 18.5}}, "structure": {"cell": {"a": 3.844, "b": 7.446, "c": 11.509}, "sites": [["Fe", "4g", 0, 0.2513, 0], ["Fe", "8l", 0, 0.2493, 0.3338], ["Pd", "2b", 0, 0.5, 0.5], ["Pd", "4i", 0, 0, 0.1657], ["Pd", "4j", 0.5, 0, 0.3313], ["Pt", "2c", 0.5, 0.5, 0]], "relaxed_in": "r²SCAN", "starting_structure": "a calculated one from the Alexandria database"}, "ground_state": {"method": "r²SCAN", "program": "our DFT code", "energy_above_hull_meV_per_atom": 13, "magnetic_order": "ferromagnetic"}, "run_times": {"this_property": ["Our DFT code, r²SCAN single point with Bader charges (12 atoms, 540 k-points, spin-polarised): 49 s on 16 vCPUs (AMD EPYC)."]}}